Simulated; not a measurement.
{"formula": "Hf4FeNiP2", "space_group": "Pm", "property": "magnetic ground state among collinear orders", "method": {"name": "r²SCAN", "program": "dft", "known_error": "On metals of V to Ni other than oxides and halides in our tests, it told rightly whether a magnet has a net moment or is an antiferromagnet in 82 of 96, made strong magnets' net moments 14% too large on average, and gave moments to 13 of 22 that have no magnetic order. Its competing phases and elements may have used any of our builds. Put on one zero, their energies agreed within 0.13 meV per atom in nine of ten, but about one magnetic run in fifty ended in another state."}, "notes": ["The moments are spins alone, and a site's is that within a sphere whose radius is about 0.4 of its atom's shortest bond.", "A label such as Hf1 counts that element's sites, in the structure's order.", "The values with spin–orbit coupling rest on a further run, with no atom moved and the spins started along c. All the others leave it out.", "r²SCAN puts the magnetic metals Cr, Fe and Co too low in energy beside many of their compounds, so one that has been made can seem unstable, most of all where that element is among its competing phases.", "Plain r²SCAN's moments in the antiferromagnetic metals that we tested were about right where the measured ones are large, but 1 to 2 μB too high where those are about 2 μB or less. Plain r²SCAN also gives moments, small or large, to many metals that have no magnetic order."], "caution": "Some of these results are doubtful; see the notes after them.", "structure": {"cell": {"a": 5.197, "b": 3.551, "c": 7.471, "beta": 109.24}, "sites": [["Hf", "1a", 0, 0, 0], ["Hf", "1a", 0.4881, 0, 0.4925], ["Hf", "1b", 0.0637, 0.5, 0.6437], ["Hf", "1b", 0.5575, 0.5, 0.1399], ["Fe", "1a", 0.4082, 0, 0.8586], ["Ni", "1b", 0.1352, 0.5, 0.2817], ["P", "1a", 0.9172, 0, 0.3575], ["P", "1b", 0.6414, 0.5, 0.7795]], "relaxed_in": "r²SCAN", "starting_structure": "a calculated one from the Open Quantum Materials Database"}, "values": {"magnetic_order": "antiferromagnetic", "kind_of_order_is_decided_in_this_method": false, "net_moment_μB_per_formula_unit": 0.0, "site_moments_μB": {"Hf1": [0.08, -0.08], "Hf3": [0.05, -0.05], "Hf4": [0.11, -0.11], "Fe": [1.84, -1.84], "Ni": [0.09, -0.09]}, "with_spin_orbit": {"sizes_of_spin_moments_μB": {"Fe": 1.83}}, "without_it_on_the_same_k_points": {"sizes_of_spin_moments_μB": {"Fe": 1.84}}, "list_of_orders": [{"order": "the ground state's order (spins opposed in none of the Fe–Fe pairs at 3.55 Å, none at 5.20 Å and all at 7.47 Å)", "energy_meV_per_magnetic_atom": -3.0}, {"order": "spins opposed in none of the Fe–Fe pairs at 3.55 Å, none at 5.20 Å and half at 7.47 Å", "energy_meV_per_magnetic_atom": -1.3}, {"order": "parallel spins", "energy_meV_per_magnetic_atom": 0}, {"order": "spins opposed in none of the Fe–Fe pairs at 3.55 Å, all at 5.20 Å and none at 7.47 Å", "energy_meV_per_magnetic_atom": 7.6}, {"order": "spins opposed in all of the Fe–Fe pairs at 3.55 Å, all at 5.20 Å and all at 7.47 Å", "energy_meV_per_magnetic_atom": 90}]}, "ground_state": {"method": "r²SCAN", "program": "dft", "energy_above_hull_meV_per_atom": 57}, "notes_on_the_results": {"notes": ["By their coarse meshes of k-points, the list's energies can be several meV off.", "The magnetic order is undecided, since the lowest states are too close to rank with confidence. One of them has a net moment of 1.6 μB per formula unit, and the values are for another. Spins are parallel out to 7.10 Å, and opposed in all of the Fe–Fe pairs at 7.47 Å and in all at 7.56 Å. The spins form alternating (001) layers, 7.1 Å apart.", "This is the lowest state found from 17 collinear starts. The list's distances and energies, per Fe, are from rougher runs with fewer k-points, on the structure relaxed from parallel spins. With the two compared states relaxed and with the full k-points, this state lies 2.7 meV per Fe below parallel spins. The list leaves out further states, from +8.7 up."]}}